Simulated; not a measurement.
{"formula": "CaTi2F10", "space_group": "C2", "property": "Bader charges", "method": {"name": "r²SCAN, with Bader's analysis of the density", "program": "our DFT code", "known_error": "In our tests on over 100 crystals, our DFT code's and VASP's mean charges of an element differed by 0.01 e in the median, and by about 0.3 e at most, in perchlorates, where our DFT code's match a calculation with all the electrons."}, "notes": ["Sites are numbered by element in the order of the structure's list, and are given only where an element's atoms differ by 0.05 e or more.", "A Bader charge is not an oxidation state: in a salt it's usually smaller, and in an alloy it also counts how the atoms share the space.", "Our own script averages the atoms' charges, and gives any maximum of the density on a bond between two like atoms of a non-metal or metalloid to those atoms.", "The remaining notes are on the crystal's structure and ground state.", "The gap of a halide in r²SCAN is typically 25 to 35% too narrow, by our tests."], "structure": {"cell": {"a": 9.067, "b": 6.547, "c": 7.738, "beta": 117.09}, "sites": [["Ca", "2a", 0, 0, 0], ["Ti", "4c", 0.0096, 0.4609, 0.258], ["F", "2a", 0, 0.3993, 0], ["F", "2b", 0, 0.5029, 0.5], ["F", "4c", 0.0189, 0.7309, 0.1954], ["F", "4c", 0.0181, 0.181, 0.7515], ["F", "4c", 0.2275, 0.44, 0.3844], ["F", "4c", 0.2238, 0.4902, 0.862]], "relaxed_in": "r²SCAN", "starting_structure": "a calculated one from the Materials Project"}, "values": {"mean_charges_e": {"Ca": 1.73, "Ti": 2.55, "F": -0.68}, "charges_of_unlike_sites_e": {"F1": -0.74, "F2": -0.69, "F3": -0.69, "F4": -0.68, "F5": -0.59, "F6": -0.73}, "mean_basin_volumes_Å3": {"Ca": 11.8, "Ti": 6.6, "F": 16.7}}, "ground_state": {"method": "r²SCAN", "program": "our DFT code", "energy_above_hull_meV_per_atom": 38, "magnetic_order": "none"}, "notes_on_the_results": {"notes": ["The basins leave out 6% of the cell, where the density is under 0.001 electrons per bohr³.", "The remaining notes are on the crystal's structure and ground state.", "The crystal lies 38 meV per atom above another structure of this formula, one from our own calculations in space group Pban."]}, "run_times": {"this_property": ["Our DFT code, r²SCAN single point with Bader charges (13 atoms, 192 k-points): 33 s on 4 vCPUs (AMD EPYC)."]}}